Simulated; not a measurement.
{"material": "amorphous Sc₀.₆Ga₀.₄O₁.₅ on monolayer WSe₂", "family": "amorphous insulators on monolayer channels", "design": {"channel": "WSe2", "host": "Sc", "guest": "Ga", "share": 0.4, "nitrogen": 0}, "what": "one cell of amorphous Sc₀.₆Ga₀.₄O₁.₅", "formula": "Ga18Sc28O69", "method": "Quenched from the melt with the learned potential PET-MAD, which also gave the vibrations, and relaxed with its cell in r²SCAN (our DFT code). The gap with vibrations is from one snapshot, so its difference from the gap at rest is noisy. A gap is at Γ. It passes over one filled level for every 20 anions, and up to as many empty ones that are spread over fewer than ten atoms. The optical permittivity is from r²SCAN in VASP.", "check_against_measurements": {"summary": "This method failed its check, against 20 barriers for holes by photoemission on MoS₂ and WS₂ of one or more layers. A change of insulator was 1.31 eV off (root mean square), where 0.5 was allowed and predicting no change gives 1.28. The values were 1.0 eV off, and the worst, one each of TiO₂ and ZnO, 2.5 eV. Three changes of channel on silica were 0.95 eV off, against 0.57. Six conduction edges by internal photoemission were from 0.4 eV too low to 1.4 eV too high. These figures are from before hydrogen was tethered to the anions in the melt. The channel's gap, which the barrier for electrons subtracts, is unchecked, as are the density, the permittivity and the bonds.", "properties": {}}, "caveats": ["By our own rule, a cell is partly crystallised if its cations' strongest Bragg peak is over half a perfect crystal's. Glassy ones have 0.15 to 0.4 of it, and some lie between.", "The hybrid's gaps of these glasses can miss those of real films by about 2 eV either way. Silica's is 9.9 eV against a measured 8.9 (Afanas'ev and Stesmans, 2000)."], "quench_ps": 13.8, "partly_crystallised": false, "density_g_cm3": 4.113, "optical_permittivity_zz": 3.798, "gap_ev": {"r2scan": 4.051, "hse06": 5.139, "dielectric_dependent_pbe0": 6.012, "dielectric_dependent_pbe0_with_vibrations": 5.786}, "cations": {"Ga": {"anions_around": 4.278, "median_bond_angstrom": 1.865}, "Sc": {"anions_around": 6.0, "median_bond_angstrom": 2.127}}, "largest_force_left_ev_angstrom": 0.013, "structure_from_learned_potential": {"lattice_angstrom": [[11.414, 0.0, 0.0], [0.0, 11.414, 0.0], [0.0, 0.0, 11.414]], "sites_fractional": [["Sc", 0.2533, 0.8745, 0.0569], ["Ga", 0.9956, 0.3388, 0.8556], ["Ga", 0.063, 0.4204, 0.4196], ["Ga", 0.6803, 0.4403, 0.8283], ["Sc", 0.7844, 0.2896, 0.184], ["O", 0.9499, 0.2103, 0.1535], ["O", 0.5149, 0.4323, 0.431], ["O", 0.1345, 0.0976, 0.2511], ["Sc", 0.8815, 0.8284, 0.3553], ["Sc", 0.6464, 0.8076, 0.4803], ["O", 0.8407, 0.1504, 0.3726], ["O", 0.5633, 0.0978, 0.7232], ["Ga", 0.5885, 0.4323, 0.5775], ["O", 0.3911, 0.8762, 0.5938], ["O", 0.0816, 0.2082, 0.9069], ["O", 0.7009, 0.1293, 0.159], ["O", 0.3925, 0.6383, 0.4735], ["O", 0.9121, 0.584, 0.5576], ["O", 0.4197, 0.0234, 0.3162], ["Ga", 0.9, 0.4399, 0.6395], ["O", 0.8533, 0.0208, 0.6944], ["Sc", 0.5466, 0.1484, 0.5381], ["Ga", 0.5395, 0.3278, 0.304], ["Ga", 0.948, 0.8252, 0.0949], ["O", 0.3474, 0.2089, 0.8073], ["O", 0.9409, 0.945, 0.224], ["Sc", 0.8204, 0.9041, 0.8406], ["O", 0.1079, 0.8388, 0.1327], ["O", 0.3033, 0.6556, 0.7073], ["Ga", 0.2706, 0.3803, 0.2315], ["O", 0.6008, 0.3667, 0.1602], ["Sc", 0.8072, 0.0249, 0.5184], ["Sc", 0.1719, 0.5376, 0.6691], ["O", 0.607, 0.917, 0.1168], ["O", 0.5738, 0.7473, 0.6368], ["O", 0.5913, 0.1886, 0.3708], ["O", 0.1033, 0.144, 0.6172], ["Sc", 0.0214, 0.0912, 0.777], ["O", 0.2433, 0.0545, 0.0276], ["Sc", 0.5971, 0.0346, 0.2736], ["O", 0.059, 0.6705, 0.7459], ["Sc", 0.9398, 0.6047, 0.8551], ["O", 0.7331, 0.6818, 0.3816], ["Sc", 0.748, 0.1584, 0.7594], ["Sc", 0.3371, 0.4765, 0.4583], ["O", 0.1243, 0.5723, 0.1495], ["O", 0.856, 0.7243, 0.2009], ["O", 0.9795, 0.9908, 0.4321], ["O", 0.1572, 0.5461, 0.4792], ["Sc", 0.1166, 0.9095, 0.2995], ["Sc", 0.4189, 0.6846, 0.2462], ["O", 0.7499, 0.0642, 0.9036], ["O", 0.8199, 0.8398, 0.5292], ["O", 0.3589, 0.1621, 0.5205], ["O", 0.996, 0.9292, 0.8598], ["O", 0.4271, 0.9594, 0.8766], ["Sc", 0.2927, 0.1406, 0.356], ["Sc", 0.1177, 0.182, 0.0796], ["O", 0.0079, 0.459, 0.9656], ["O", 0.8998, 0.2394, 0.7742], ["O", 0.9776, 0.5195, 0.318], ["O", 0.3968, 0.7863, 0.1014], ["O", 0.731, 0.1842, 0.5736], ["O", 0.4803, 0.6997, 0.8794], ["O", 0.2198, 0.9823, 0.4333], ["Sc", 0.3707, 0.886, 0.4151], ["O", 0.8192, 0.8841, 0.0208], ["O", 0.1941, 0.0119, 0.7757], ["Ga", 0.8021, 0.2811, 0.4614], ["Sc", 0.1492, 0.6391, 0.3165], ["Ga", 0.1005, 0.0001, 0.5423], ["O", 0.2359, 0.7818, 0.914], ["O", 0.2016, 0.3416, 0.0936], ["O", 0.7641, 0.3767, 0.3348], ["O", 0.6136, 0.9763, 0.5374], ["O", 0.8079, 0.4579, 0.1141], ["O", 0.0417, 0.7641, 0.3718], ["Ga", 0.9621, 0.0998, 0.2788], ["Sc", 0.5242, 0.9281, 0.7124], ["Ga", 0.3038, 0.0659, 0.8773], ["Sc", 0.9419, 0.5672, 0.1359], ["O", 0.8344, 0.4671, 0.7888], ["O", 0.8257, 0.7268, 0.7708], ["O", 0.6361, 0.2902, 0.8506], ["Sc", 0.2606, 0.2321, 0.6425], ["O", 0.7198, 0.9166, 0.3336], ["O", 0.6621, 0.553, 0.9404], ["O", 0.1874, 0.3329, 0.3666], ["O", 0.2686, 0.7812, 0.3065], ["O", 0.5936, 0.5208, 0.7126], ["O", 0.5136, 0.302, 0.6319], ["O", 0.3863, 0.2765, 0.2704], ["Ga", 0.1618, 0.4844, 0.0193], ["Ga", 0.328, 0.6562, 0.8697], ["Ga", 0.7302, 0.0151, 0.0534], ["Sc", 0.9366, 0.7435, 0.6235], ["O", 0.3176, 0.5292, 0.2779], ["O", 0.638, 0.8572, 0.8375], ["O", 0.5809, 0.6325, 0.1686], ["O", 0.2777, 0.4031, 0.613], ["O", 0.5204, 0.7978, 0.3413], ["O", 0.9566, 0.6864, 0.0013], ["O", 0.9517, 0.3468, 0.5091], ["Ga", 0.5016, 0.2381, 0.7798], ["Ga", 0.6519, 0.5067, 0.0961], ["O", 0.2545, 0.5182, 0.8971], ["O", 0.0699, 0.8657, 0.6225], ["Ga", 0.4129, 0.7153, 0.6093], ["Sc", 0.1302, 0.8453, 0.788], ["Sc", 0.5129, 0.8463, 0.977], ["Sc", 0.6759, 0.7699, 0.2213], ["Sc", 0.6379, 0.6813, 0.794], ["Sc", 0.8192, 0.5338, 0.4098], ["O", 0.7478, 0.4235, 0.5523], ["O", 0.0472, 0.4269, 0.7249]]}, "structure_after_r2scan": {"lattice_angstrom": [[11.603, -0.151, 0.144], [-0.151, 11.18, 0.562], [0.144, 0.562, 11.292]], "sites_fractional": [["Sc", 0.2641, 0.8318, 0.0747], ["Ga", 0.0067, 0.3097, 0.8356], ["Ga", 0.0644, 0.4293, 0.4412], ["Ga", 0.6713, 0.4195, 0.8023], ["Sc", 0.7906, 0.2908, 0.1777], ["O", 0.9593, 0.2301, 0.1364], ["O", 0.4978, 0.4726, 0.4158], ["O", 0.1418, 0.1349, 0.2579], ["Sc", 0.9068, 0.8576, 0.3483], ["Sc", 0.6502, 0.8106, 0.4681], ["O", 0.833, 0.182, 0.3436], ["O", 0.5588, 0.0723, 0.7055], ["Ga", 0.5829, 0.4421, 0.5526], ["O", 0.3915, 0.9006, 0.5992], ["O", 0.1102, 0.1892, 0.8894], ["O", 0.701, 0.1295, 0.157], ["O", 0.3719, 0.6623, 0.4755], ["O", 0.9036, 0.5966, 0.552], ["O", 0.4413, 0.0779, 0.352], ["Ga", 0.8951, 0.4396, 0.6255], ["O", 0.8422, 0.9921, 0.7043], ["Sc", 0.5354, 0.1471, 0.5173], ["Ga", 0.5276, 0.3643, 0.2981], ["Ga", 0.9737, 0.8191, 0.0582], ["O", 0.3549, 0.1811, 0.8119], ["O", 0.9767, 0.9768, 0.2154], ["Sc", 0.8062, 0.882, 0.8572], ["O", 0.1045, 0.8022, 0.1515], ["O", 0.2752, 0.6917, 0.7101], ["Ga", 0.2412, 0.4198, 0.2235], ["O", 0.6147, 0.3841, 0.1613], ["Sc", 0.8069, 0.0331, 0.522], ["Sc", 0.1673, 0.5321, 0.6898], ["O", 0.6007, 0.911, 0.1235], ["O", 0.5596, 0.7601, 0.6323], ["O", 0.6174, 0.2572, 0.3864], ["O", 0.108, 0.133, 0.6273], ["Sc", 0.0297, 0.058, 0.7845], ["O", 0.2312, 0.0215, 0.0582], ["Sc", 0.6035, 0.018, 0.285], ["O", 0.0354, 0.6478, 0.762], ["Sc", 0.9024, 0.5684, 0.8848], ["O", 0.6801, 0.669, 0.376], ["Sc", 0.7534, 0.1436, 0.7569], ["Sc", 0.3211, 0.4792, 0.4647], ["O", 0.1252, 0.517, 0.1383], ["O", 0.8729, 0.7026, 0.2499], ["O", 0.9694, 0.0259, 0.4382], ["O", 0.155, 0.5553, 0.5014], ["Sc", 0.1419, 0.9432, 0.2718], ["Sc", 0.4181, 0.7023, 0.29], ["O", 0.7395, 0.0373, 0.9076], ["O", 0.8199, 0.8366, 0.518], ["O", 0.347, 0.1866, 0.5285], ["O", 0.9901, 0.8908, 0.8944], ["O", 0.4134, 0.928, 0.9138], ["Sc", 0.2872, 0.1821, 0.3654], ["Sc", 0.1241, 0.18, 0.0752], ["O", 0.0143, 0.4282, 0.9351], ["O", 0.9095, 0.1942, 0.7955], ["O", 0.0108, 0.5484, 0.3323], ["O", 0.401, 0.7367, 0.1147], ["O", 0.7478, 0.1863, 0.5759], ["O", 0.4688, 0.6932, 0.8656], ["O", 0.2167, 0.0015, 0.43], ["Sc", 0.3703, 0.9213, 0.4216], ["O", 0.8188, 0.8665, 0.0603], ["O", 0.1936, 0.9786, 0.8046], ["Ga", 0.7835, 0.3003, 0.4393], ["Sc", 0.1443, 0.6709, 0.3383], ["Ga", 0.0949, 0.0037, 0.537], ["O", 0.2201, 0.7393, 0.9412], ["O", 0.2217, 0.3265, 0.0878], ["O", 0.8195, 0.425, 0.293], ["O", 0.6361, 0.0023, 0.474], ["O", 0.8236, 0.4614, 0.061], ["O", 0.0657, 0.8085, 0.3943], ["Ga", 0.9702, 0.1277, 0.281], ["Sc", 0.4968, 0.9091, 0.7508], ["Ga", 0.2963, 0.042, 0.9022], ["Sc", 0.9468, 0.5419, 0.1638], ["O", 0.8284, 0.4367, 0.7744], ["O", 0.8113, 0.7112, 0.7816], ["O", 0.633, 0.2628, 0.8371], ["Sc", 0.2537, 0.2303, 0.6629], ["O", 0.7419, 0.9064, 0.3072], ["O", 0.6567, 0.5307, 0.909], ["O", 0.1865, 0.3499, 0.3813], ["O", 0.283, 0.8246, 0.287], ["O", 0.5925, 0.5178, 0.69], ["O", 0.5216, 0.2962, 0.6163], ["O", 0.3754, 0.3274, 0.2721], ["Ga", 0.1554, 0.4542, 0.9968], ["Ga", 0.3217, 0.6445, 0.8689], ["Ga", 0.7285, 0.0092, 0.065], ["Sc", 0.925, 0.7424, 0.6377], ["O", 0.2918, 0.5639, 0.2915], ["O", 0.6329, 0.8379, 0.8489], ["O", 0.6261, 0.6637, 0.1025], ["O", 0.2825, 0.4079, 0.6317], ["O", 0.5123, 0.8429, 0.3513], ["O", 0.9478, 0.6634, 0.0174], ["O", 0.9372, 0.347, 0.5034], ["Ga", 0.5045, 0.2122, 0.7637], ["Ga", 0.672, 0.5152, 0.0703], ["O", 0.2476, 0.4993, 0.8678], ["O", 0.0528, 0.8777, 0.6468], ["Ga", 0.3999, 0.7327, 0.6086], ["Sc", 0.1294, 0.8072, 0.7988], ["Sc", 0.5296, 0.8003, 0.0064], ["Sc", 0.7144, 0.7668, 0.2064], ["Sc", 0.6283, 0.6708, 0.7812], ["Sc", 0.8229, 0.5685, 0.3952], ["O", 0.7381, 0.4347, 0.5204], ["O", 0.0453, 0.4025, 0.6944]]}, "run_times": ["r²SCAN and HSE06 on the channel in our DFT code, 2 runs (3 to 12 atoms): 24 to 45 s each on 16 vCPUs (AMD EPYC, Intel Xeon).", "melt, quench and vibrations of the glass with PET-MAD, 6 runs (115 atoms): 1,354 to 2,599 s each on 4 vCPUs (AMD EPYC, Intel Xeon).", "r²SCAN relaxation of the glass in our DFT code, 6 runs (115 atoms): 100 to 635 s each on 16 vCPUs (AMD EPYC, Intel Xeon).", "levels of the glass in our DFT code, once with HSE06 and twice with dielectric-dependent PBE0, 6 runs (115 atoms): 388 to 642 s each on 16 vCPUs (AMD EPYC).", "melt and quench of the film with PET-MAD, 16 runs (142 atoms): 1,538 to 1,865 s each on 4 vCPUs (AMD EPYC, Intel Xeon).", "relaxation of the sheet on the film with PET-MAD and D3, 16 runs (178 atoms): 248 to 851 s each on 4 vCPUs (AMD EPYC, Intel Xeon).", "r²SCAN+rVV10 relaxation of the stack in our DFT code, 16 runs (178 atoms): 82 to 169 s each on 16 vCPUs (AMD EPYC, Intel Xeon)."]}